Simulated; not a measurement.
{"material": "amorphous Sb₃₃Ge₂₆As₁₁Te₃₀", "family": "selector and phase-change alloys", "design": {"base": "Sb", "second": "Te", "second_percent": 30, "third": "As", "third_percent": 11, "fourth": "Ge", "fourth_percent": 26}, "nominal_atomic_percent": {"As": 11.0, "Ge": 26.0, "Sb": 33.0, "Te": 30.0}, "method": "One cell of this glass, which learned potentials quenched from the melt and DFT then relaxed. One cell's values scatter about the glass's. The melts were cooled under a load, which was chosen to bring six trial glasses near their measured densities. So fast a quench leaves more disorder than a real glass has, and the composition may really crystallise or unmix. VASP then calculated the cells in r²SCAN+rVV10 at one k-point, without spin. A cell counts as relaxed if no force is over 0.15 eV/Å. A learned potential proposes how the ions follow a strain or a field, and directions in which it slides are pinned. That can leave one cell's modulus a fifth too high. The moduli are Voigt's averages, an upper bound. Neighbours are counted within 0.4 Å of the sum of their covalent radii but not across four-membered rings, and their means are over the atoms. The mean bond length averages each kind of bond's median. The formation energy is from the elements' crystals and molecules, whose runs had their own cutoff and k-meshes, with no correction. The electrons' responses are plain r²SCAN's. The spectrum is of independent electrons on a finer mesh, with the empty bands raised by HSE06's shift. Tauc's line is fitted where α is 100,000 to 400,000 per cm. The index is at 1550 nm, from that spectrum alone. The index leaves out the defects' absorption, below the Tauc gap or under 0.25 eV in r²SCAN. A nearly gapless cell's index can be a fifth from the others'.", "check_against_measurements": {"summary": "Against measurements on chalcogenide films and glasses, this method's mean error, and its root-mean-square error in a change, were: density 3% low and 4% (32 cases, and 1 with no value); Young's modulus 14% low and 20% (32 cases); index 7% high and 11% (18 cases); dielectric constant κ 4% high and 24% (8 cases, and 2 with no value); Tauc gap 22% low and 29% (27 cases). Over amorphous materials of all sorts, they were 1% high and 2% for 50 bond lengths, and 1% high and 13% for 53 coordination numbers. Between like materials the Tauc gap did no better than predicting no change. There were too few cases to judge dielectric constant κ. No formation energy or thermal conductivity was compared.", "properties": {"density": {"bar": "met", "least_change_taken_as_resolved": "10%"}, "Young's modulus": {"bar": "missed, with an error in a change of 20%, against a bar of 13% and 44% for predicting no change", "least_change_taken_as_resolved": "22%"}, "refractive index": {"bar": "missed, with an error in a change of 11%, against a bar of 3.5% and 22% for predicting no change", "least_change_taken_as_resolved": "13%"}, "mean bond length": {"bar": "missed, with an error in a change of 2.7% among films, against a bar of 2% and 22% for predicting no change", "least_change_taken_as_resolved": "4%"}, "mean coordination number": {"bar": "missed, with an error in a change of 13% (15% among films), against a bar of 10% and 69% for predicting no change", "least_change_taken_as_resolved": "17%"}}, "failed": {"Tauc gap, between like materials": "an error in a change of 29%, against a bar of 9% and 24% for predicting no change"}}, "atoms_in_the_cell": {"As": 11, "Ge": 26, "Sb": 33, "Te": 30}, "density_g_per_cm3": 5.843, "youngs_modulus_gpa": 32.309, "mean_coordination": 3.1, "mean_bond_length_angstrom": 2.76, "formation_energy_ev_per_atom": 0.083, "refractive_index": 5.578, "tauc_gap_ev": 0.267, "bulk_modulus_gpa": 26.115, "shear_modulus_gpa": 12.486, "hse06_gap_between_levels_at_gamma_ev": 0.252, "failures": ["It gave no response to a field. Its gap in r²SCAN is under 0.25 eV, which is too narrow for a finite field."], "structure_from_the_learned_potential": {"cubic_cell_side_angstrom": 14.341, "positions_angstrom": {"As": [[3.22, 5.605, 9.031], [12.978, 11.524, 9.982], [7.723, 4.673, 2.289], [1.231, 9.913, 7.635], [5.508, 3.197, 8.099], [8.369, 6.563, 0.928], [0.15, 13.626, 13.455], [2.195, 7.14, 5.294], [3.008, 3.333, 5.435], [3.302, 5.308, 13.576], [11.525, 4.285, 2.071]], "Ge": [[4.212, 2.033, 9.827], [8.445, 6.762, 7.774], [3.839, 14.086, 9.085], [10.743, 1.579, 7.363], [0.107, 4.285, 10.656], [8.882, 4.342, 7.785], [12.292, 0.278, 13.732], [7.572, 3.151, 9.568], [6.571, 9.518, 9.843], [6.038, 12.037, 3.216], [12.571, 12.511, 3.226], [3.737, 7.58, 12.805], [2.943, 7.619, 10.432], [3.238, 8.736, 3.59], [2.644, 5.206, 3.853], [3.889, 0.069, 2.769], [0.434, 12.125, 8.378], [1.898, 12.403, 2.125], [0.455, 0.372, 11.256], [2.805, 11.171, 11.294], [13.602, 9.337, 9.002], [1.021, 10.026, 12.499], [0.869, 3.728, 6.572], [13.503, 4.171, 4.871], [1.875, 13.084, 10.093], [8.033, 0.804, 3.056]], "Sb": [[14.01, 7.814, 3.567], [14.133, 13.638, 6.236], [5.715, 3.327, 1.117], [4.932, 11.779, 12.844], [5.618, 4.28, 12.722], [12.433, 0.76, 9.925], [3.591, 0.156, 12.937], [9.249, 9.761, 10.635], [0.055, 5.892, 12.888], [3.609, 9.839, 9.125], [10.321, 6.145, 3.681], [7.901, 6.074, 12.687], [10.571, 11.598, 8.696], [6.29, 8.165, 1.473], [0.638, 5.701, 8.376], [2.021, 0.954, 4.565], [4.232, 7.188, 7.058], [8.81, 12.153, 14.214], [13.166, 11.378, 12.979], [4.282, 5.727, 1.74], [5.961, 1.303, 11.733], [6.527, 1.055, 6.625], [0.382, 8.002, 10.995], [11.973, 3.385, 11.047], [11.897, 2.289, 3.935], [11.461, 9.032, 7.423], [6.116, 8.723, 12.984], [1.971, 8.647, 0.192], [12.448, 6.453, 5.61], [2.027, 2.568, 11.468], [7.729, 8.257, 5.535], [11.509, 8.211, 2.008], [9.383, 2.926, 1.242]], "Te": [[11.744, 6.453, 13.466], [11.478, 4.422, 8.15], [9.989, 9.411, 13.291], [10.832, 13.697, 1.437], [5.265, 9.886, 5.028], [6.075, 5.816, 5.387], [7.668, 10.448, 7.547], [5.998, 13.03, 10.207], [10.797, 10.341, 3.969], [2.192, 11.106, 4.456], [6.469, 6.834, 9.474], [3.734, 10.752, 0.99], [8.983, 3.393, 12.835], [8.979, 2.929, 5.578], [5.675, 1.922, 3.913], [0.443, 1.525, 7.946], [14.141, 1.09, 2.621], [0.337, 4.952, 2.593], [7.963, 13.084, 4.835], [8.696, 0.73, 8.925], [13.33, 10.241, 5.339], [8.052, 10.495, 2.081], [13.935, 10.902, 1.483], [4.146, 13.654, 6.583], [11.281, 13.47, 6.152], [10.357, 7.294, 9.676], [6.819, 14.178, 0.86], [12.943, 2.774, 13.806], [10.525, 14.135, 11.896], [2.944, 1.674, 0.833]]}}, "structure_relaxed_by_dft": {"cubic_cell_side_angstrom": 14.424, "positions_angstrom": {"As": [[3.24, 5.525, 9.096], [13.043, 11.654, 10.036], [7.849, 4.79, 2.231], [1.218, 9.928, 7.661], [5.555, 3.185, 8.114], [8.451, 6.723, 0.861], [0.125, 13.622, 13.539], [2.113, 7.203, 5.396], [3.028, 3.378, 5.481], [3.262, 5.376, 13.6], [11.606, 4.331, 2.022]], "Ge": [[4.368, 1.989, 9.879], [8.499, 6.763, 7.905], [4.076, 14.071, 9.28], [10.831, 1.659, 7.14], [0.083, 4.3, 10.817], [8.92, 4.296, 7.846], [12.342, 0.22, 13.857], [7.615, 2.969, 9.59], [6.602, 9.572, 9.937], [6.154, 12.239, 3.191], [12.511, 12.512, 3.286], [3.629, 7.674, 12.846], [2.911, 7.611, 10.433], [3.266, 8.835, 3.754], [2.679, 5.292, 3.921], [3.933, 0.181, 2.793], [0.515, 12.174, 8.452], [1.854, 12.491, 2.269], [0.41, 0.231, 11.299], [2.828, 11.141, 11.332], [13.681, 9.444, 9.114], [1.026, 10.017, 12.551], [0.845, 3.719, 6.552], [13.576, 4.17, 4.822], [1.988, 13.117, 10.155], [8.007, 0.914, 2.902]], "Sb": [[14.098, 7.864, 3.403], [14.2, 13.689, 6.31], [5.679, 3.654, 1.149], [4.851, 11.75, 12.999], [5.608, 4.464, 12.743], [12.485, 0.652, 9.961], [3.572, 0.577, 13.164], [9.279, 9.616, 10.706], [0.013, 5.904, 13.06], [3.603, 9.838, 9.102], [10.38, 6.176, 3.639], [7.959, 6.212, 12.681], [10.449, 11.455, 8.701], [6.379, 8.319, 1.439], [0.67, 5.644, 8.44], [2.066, 0.972, 4.649], [4.21, 7.154, 7.13], [8.82, 12.28, 14.254], [13.246, 11.41, 12.871], [4.182, 6.034, 1.698], [6.104, 1.545, 11.922], [6.627, 1.101, 6.598], [0.346, 7.972, 11.051], [12.041, 3.274, 11.108], [12.01, 2.275, 3.82], [11.582, 8.969, 7.54], [5.994, 8.936, 12.984], [1.84, 8.631, 0.242], [12.573, 6.508, 5.494], [2.032, 2.38, 11.376], [7.788, 8.15, 5.532], [11.543, 8.244, 1.919], [9.456, 2.984, 1.123]], "Te": [[11.809, 6.479, 13.635], [11.542, 4.328, 8.249], [9.921, 9.567, 13.407], [10.819, 13.791, 1.47], [5.44, 9.931, 5.119], [6.065, 5.791, 5.469], [7.749, 10.564, 7.545], [6.178, 13.096, 10.612], [10.891, 10.371, 4.06], [2.404, 11.288, 4.65], [6.458, 6.893, 9.544], [3.582, 10.698, 1.087], [9.068, 3.606, 12.809], [9.099, 3.098, 5.466], [5.71, 2.058, 3.854], [0.396, 1.54, 7.985], [0.011, 1.112, 2.6], [0.39, 4.967, 2.589], [8.136, 13.342, 4.713], [8.762, 0.627, 8.701], [13.395, 10.191, 5.441], [8.143, 10.616, 2.097], [14.02, 11.011, 1.591], [4.468, 13.604, 6.793], [11.369, 13.408, 6.35], [10.422, 7.139, 9.855], [6.637, 14.118, 0.852], [12.962, 2.709, 13.956], [10.596, 14.167, 11.984], [2.9, 1.993, 1.02]]}}, "run_times": ["melt and quench on a learned NEP in LAMMPS, and an anneal on PET-MAD-S 1.6, 6 runs (100 atoms): 1,056 to 1,360 s each on 4 vCPUs (AMD EPYC).", "r²SCAN+rVV10 relaxation in VASP, 6 runs (100 atoms): 733 to 2,396 s each on 16 vCPUs (AMD EPYC).", "a step, with no result, 4 runs: 68 to 120 s each on 16 vCPUs (AMD EPYC).", "r²SCAN+rVV10 elastic constants in VASP, 6 runs (100 atoms): 607 to 1,348 s each on 16 vCPUs (AMD EPYC).", "HSE06 levels in VASP, 4 runs (100 atoms): 201 to 206 s each on 16 vCPUs (AMD EPYC).", "r²SCAN optical spectrum in VASP, 4 runs (100 atoms): 398 to 775 s each on 16 vCPUs (AMD EPYC, Intel Xeon)."]}